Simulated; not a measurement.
{"formula": "ZnBeSe2", "space_group": "Pmn2_1", "property": "elastic stiffness", "method": {"name": "r²SCAN, from the stresses under strains of about 1% with the atoms relaxed, at 0 K", "program": "dft", "known_error": "In our tests of r²SCAN on semiconductors and insulators without moments, the bulk modulus was typically 6% from the measured one (167 crystals), and the shear modulus 4%, mostly too high (57)."}, "notes": ["The constants are the independent ones, in Voigt's notation, with x along a and y in the plane of a and b.", "The first three moduli are a polycrystal's, as Hill's means of Reuss's and Voigt's bounds, and they give the sound speeds and the Debye temperature. The hydrostatic bulk modulus is a single crystal's, in the limit of zero pressure. The minimum conductivity is Cahill's estimate of what vibrations alone would carry in the same solid fully disordered, at high temperature, and isn't the crystal's.", "An elastically stable crystal can still have unstable vibrations.", "The remaining notes are on the crystal's structure and ground state.", "The gap in r²SCAN is typically 20 to 30% too narrow, by our tests."], "values": {"bulk_modulus_GPa": 71.1, "shear_modulus_GPa": 39.6, "young_modulus_GPa": 100, "poisson_ratio": 0.27, "elastically_stable": true, "elastic_constants_GPa": {"C11": 124, "C12": 50.1, "C13": 32.5, "C22": 134, "C23": 36.2, "C33": 145, "C44": 34.7, "C55": 31.7, "C66": 40.3}, "density_g_per_cm3": 4.85, "hydrostatic_bulk_modulus_GPa": 71.0, "bulk_modulus_bounds_GPa": [71.0, 71.2], "shear_modulus_bounds_GPa": [38.9, 40.3], "universal_anisotropy_index": 0.19, "bulk_over_shear_modulus": 1.8, "young_moduli_along_x_y_z_GPa": [102, 109, 132], "linear_compressibilities_along_x_y_z_per_TPa": [5.11, 4.31, 4.66], "longitudinal_sound_speed_km_per_s": 5.05, "transverse_sound_speed_km_per_s": 2.86, "mean_sound_speed_km_per_s": 3.18, "debye_temperature_K": 349, "minimum_lattice_thermal_conductivity_W_per_m_K": 0.82}, "structure": {"cell": {"a": 3.807, "b": 6.664, "c": 6.265}, "sites": [["Zn", "2a", 0, 0.0917, 0], ["Be", "2a", 0, 0.4218, 0.4977], ["Se", "2a", 0, 0.105, 0.3867], ["Se", "2a", 0, 0.435, 0.8619]], "relaxed_in": "r²SCAN", "starting_structure": "a calculated one from the Alexandria database"}, "ground_state": {"method": "r²SCAN", "program": "dft", "energy_above_hull_meV_per_atom": 33, "magnetic_order": "none"}, "run_times": {"this_property": ["r²SCAN relaxation in a fixed cell for the elastic constants, 6 runs (8 atoms, 128 k-points): from 5 s to 13 s (both of those: 4 steps) on 16 vCPUs, summing to 52 s."]}}